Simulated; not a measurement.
{"formula": "Sr3TiVO7", "space_group": "I4mm", "property": "vacancy", "of": {"defect": "Ti vacancy", "charge": 0}, "method": {"name": "r²SCAN+U (U = 1.4 eV on Ti and 1 eV on V) supercell, relaxed in a fixed cell", "program": "dft", "known_error": ""}, "notes": ["It is in an antiferromagnetic supercell of 96 atoms that repeats every 11.1 Å.", "With a U, the energy of elemental Ti has a shift that is fitted to measured formation enthalpies.", "In the compound the chemical potential of Ti is at most its element's, and wherever it is lower, the vacancy costs less by as much.", "Only the neutral defect was calculated, though in a crystal with a gap a charged one may cost less.", "The remaining notes are on the crystal's structure and ground state.", "r²SCAN+U can choose the wrong magnetic order, or give one to a crystal that really has none.", "A U can give moments to a compound with one d electron that really has none, as it does the metal SrVO₃, and VO₂, whose ions really pair."], "caution": "Some of these results are doubtful; see the notes after them.", "values": {"formation_energy_with_its_atom_put_in_its_element_eV": 8.6, "element_as": "Ti's fitted energy", "change_of_net_moment_muB": 2.0}, "structure": {"cell": {"a": 3.911, "c": 20.034}, "sites": [["Sr", "2a", 0, 0, 0], ["Sr", "2a", 0, 0, 0.1766], ["Sr", "2a", 0, 0, 0.365], ["Ti", "2a", 0, 0, 0.7778], ["V", "2a", 0, 0, 0.5828], ["O", "2a", 0, 0, 0.4893], ["O", "2a", 0, 0, 0.6779], ["O", "2a", 0, 0, 0.8747], ["O", "4b", 0, 0.5, 0.0844], ["O", "4b", 0, 0.5, 0.276]], "relaxed_in": "r²SCAN+U (U = 1.4 eV on Ti and 1 eV on V)", "starting_structure": "a calculated one, made by putting other elements into a structure from the Materials Project or the Crystallography Open Database and relaxing it with the learned potential PET-OMat"}, "ground_state": {"method": "r²SCAN+U", "program": "dft", "energy_above_hull_meV_per_atom": 4, "magnetic_order": "antiferromagnetic", "kind_of_order_is_decided_in_this_method": false}, "notes_on_the_results": {"notes": ["Those differ slightly, which adds to the error of any difference between the runs, and can by itself fail a check.", "Relaxing moves the nearest atoms: 6 O by 0.13 to 0.32 Å outwards. The distances that shorten by 0.4 Å or more, to under 3.6 Å, are 4 Sr–Sr from 3.91 to 3.49 Å.", "The crystal's gap in r²SCAN+U is 0.70 eV, and the vacancy leaves 2.0 empty states in it, about 0.4 eV above the valence band. Further empty levels lie down to about 0.1 eV under the conduction band.", "If Ti's charge in the crystal is +4, as was assumed, its vacancy leaves four holes. A U can hold them on single atoms, so relaxations were started with them on chosen atoms, and with none chosen. In the lowest, they go mainly to 1 V at 3.9 Å, 1 V at 5.5 Å and 2 V at 6.7 Å from the empty site. The moment within those atoms' spheres is 0.0 to 0.1 μB, against 0.8 in the crystal. Of the three starts, one ended in that state. The start on 1 V at 3.9 Å and 3 V at 5.5 Å ended with them partly on 1 V at 3.9 Å and 1 V at 5.5 Å, 3.07 eV higher, and with a net moment of 0.0 μB in the cell against the lowest's 2.0. The start on 4 V at 5.5 Å ended with them partly on 1 V at 3.9 Å and 1 V at 5.5 Å, 2.96 eV higher. No start put a lone hole on a single anion. Other placements may be lower.", "The vacancy is set against the supercell relaxed without it, which lies 0.13 eV under the undistorted crystal. A learned potential (PET-OMat) gave DFT its first guess, and found no other low minimum by pushing the atoms around this vacancy. Five further starting structures for DFT had a new bond or two between the vacancy's anions, or one anion moved into the empty site. One of the second kind gave the lowest form. Its lead over the other forms may include the crystal's own gain. Also relaxed: the same site from its first guess, 0.06 eV higher (its largest move is O's 0.33 Å and its shortest new contact is Sr–Sr at 3.50 Å); the same site from a starting structure with bonded anions, 3.37 eV higher (its largest move is O's 1.12 Å and its shortest new contact is O–O at 1.47 Å); the same site from a starting structure with bonded anions, 3.63 eV higher (its largest move is O's 1.00 Å and its shortest new contact is O–O at 1.49 Å); the same site from a starting structure with an anion in the empty site, 5.63 eV higher.", "The remaining notes are on the crystal's structure and ground state.", "The magnetic order is undecided, since a last start reached a state below the one that is given, and no other orders were tried there.", "Relaxed from bonds that are long and short in turn from ion to ion, which the starting structure's symmetry forbids, the crystal reaches a state with parallel spins that lies 23 meV per V below the state that is given, with a gap of about 0.6 eV. That shifts atoms by up to 0.06 Å, and the gain includes any tilts or other moves that come with it. So it would distort, and the values are the undistorted crystal's."]}, "run_times": {"this_property": ["The learned potential PET-OMat, relaxations of a supercell with a vacancy (95 atoms, 1 defect position): 2.3 min on 16 vCPUs (AMD EPYC).", "r²SCAN+U relaxation in a fixed cell, 18 runs (8 k-points, spin-polarised): from 2.5 min (95 atoms, 10 steps) to 14 min (95 atoms, 26 steps) on 16 vCPUs (AMD EPYC), summing to 2.3 h.", "r²SCAN+U relaxation in a fixed cell (95 atoms, 8 k-points, spin-polarised, 20 steps): 36 min on 16 vCPUs (AMD EPYC).", "r²SCAN+U single point (24 atoms, 32 k-points, spin-polarised): 42 s on 4 vCPUs (AMD EPYC).", "r²SCAN+U single point, 5 runs (spin-polarised): from 69 s (24 atoms, 192 k-points) to 6.6 min (95 atoms, 48 k-points) on 16 vCPUs (AMD EPYC), summing to 27 min.", "r²SCAN+U single point, with its SCF unconverged (96 atoms, 48 k-points, spin-polarised): 58 min on 32 vCPUs (AMD EPYC).", "r²SCAN+U single point (96 atoms, 48 k-points, spin-polarised): 2.7 h on 32 vCPUs (Intel Xeon).", "Together these used 171 vCPU-hours.", "Its runs, timed or not, include those on the perfect crystal, but not any shared ones behind its element's energy."]}}